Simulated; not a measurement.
{"material": "amorphous Fe₅₂Co₂₈Zr₂₀", "nominal_atomic_percent": {"Co": 28.0, "Fe": 52.0, "Zr": 20.0}, "how_its_cells_were_made": "The learned potential PET-OMat-S 1.0 cooled 4 melts of about 100 atoms (starting temperature 1600 to 1800 K) at 13 to 14 K/ps, with its pressure corrected to DFT's, to 45% of their starting temperature, and then to 300 K in a few ps. VASP, in r²SCAN at one k-point, with collinear spin from a ferromagnetic start, then relaxed each glass's atoms and volume at 0 K. So fast a quench leaves more disorder than a real glass has, and the composition may really crystallise or unmix.", "cell": "Number 4 of 4. One cell's values scatter about the glass's.", "atoms_in_the_cell": {"Co": 28, "Fe": 52, "Zr": 20}, "structure": {"method": "A learned potential's quench, relaxed in r²SCAN by VASP.", "cubic_cell_side_angstrom": 11.121, "positions_angstrom": {"Co": [[0.55, 4.23, 8.16], [7.92, 3.96, 9.56], [4.11, 3.82, 1.9], [8.34, 6.97, 7.23], [6.0, 8.18, 2.19], [9.29, 5.06, 8.2], [8.9, 2.14, 10.63], [10.86, 4.09, 1.96], [10.08, 3.67, 6.6], [1.71, 3.31, 3.04], [6.76, 6.02, 9.11], [0.15, 7.48, 10.92], [3.33, 8.53, 2.5], [10.04, 7.55, 3.83], [6.99, 9.48, 0.28], [1.91, 10.47, 2.12], [2.69, 7.44, 9.81], [1.0, 9.37, 7.02], [2.17, 8.82, 0.42], [5.55, 3.67, 8.67], [5.65, 10.68, 9.61], [6.46, 3.41, 0.24], [5.83, 4.18, 4.17], [1.37, 0.83, 3.99], [9.7, 8.32, 6.13], [7.95, 0.59, 5.59], [2.62, 7.0, 4.17], [6.8, 0.81, 0.46]], "Fe": [[6.64, 1.79, 9.39], [0.93, 9.34, 9.46], [5.06, 9.66, 7.37], [4.22, 3.88, 6.43], [6.91, 0.11, 7.62], [0.5, 5.64, 3.72], [5.5, 0.09, 5.54], [0.08, 9.87, 0.69], [9.65, 9.17, 10.21], [3.37, 9.9, 9.27], [8.23, 2.32, 7.61], [4.65, 6.4, 2.79], [1.34, 0.23, 8.23], [0.1, 10.51, 5.32], [10.71, 0.39, 10.12], [2.89, 1.51, 1.94], [10.08, 1.43, 5.94], [9.5, 0.95, 3.72], [7.26, 9.31, 6.1], [1.99, 9.37, 4.31], [2.12, 3.5, 0.48], [6.48, 5.08, 2.05], [10.76, 10.17, 2.99], [6.15, 2.36, 6.44], [8.96, 9.68, 4.45], [6.67, 6.97, 0.23], [8.41, 4.94, 0.71], [10.33, 6.23, 1.54], [3.07, 3.67, 8.55], [8.95, 6.63, 10.19], [5.89, 7.38, 6.95], [4.34, 7.75, 0.52], [3.24, 4.77, 3.92], [4.43, 5.69, 7.97], [8.4, 3.13, 4.97], [6.55, 1.89, 4.15], [1.46, 2.22, 9.59], [4.95, 7.87, 9.33], [1.91, 5.33, 9.66], [10.38, 2.13, 8.53], [4.66, 6.02, 5.37], [2.01, 0.2, 10.84], [5.4, 1.85, 2.07], [9.0, 5.06, 3.33], [9.02, 11.07, 1.04], [2.91, 10.76, 6.0], [0.76, 8.08, 2.48], [3.91, 10.94, 3.52], [0.69, 7.6, 5.37], [8.22, 0.03, 9.78], [9.91, 5.76, 5.59], [10.72, 3.15, 4.12]], "Zr": [[11.01, 7.05, 8.22], [9.73, 10.5, 7.66], [7.0, 4.83, 6.65], [3.04, 7.9, 7.11], [3.85, 2.19, 4.51], [4.82, 8.7, 4.69], [4.55, 5.23, 10.72], [6.91, 10.6, 2.99], [1.4, 2.14, 6.46], [2.06, 6.0, 1.42], [8.2, 2.61, 2.11], [7.37, 7.04, 4.31], [4.25, 2.06, 10.7], [0.16, 1.53, 1.47], [4.12, 1.19, 7.81], [7.4, 8.67, 8.87], [10.67, 4.31, 10.52], [8.89, 8.3, 1.62], [1.83, 5.15, 6.21], [4.47, 10.39, 0.87]]}}, "density": {"method": "The volume that VASP's r²SCAN gave after the learned potential's quench.", "known_error": "Against 31 measured amorphous metals it was 3% high on average, and its root-mean-square error in a change was 9%.", "g_per_cm3": 7.7}}